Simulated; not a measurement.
{"formula": "La2Rh4AsP3", "space_group": "P-4m2", "property": "relaxed structure and formation energy", "method": {"name": "r²SCAN", "program": "dft", "known_error": "On compounds other than oxides and halides in our tests, it missed measured formation enthalpies by 0.06 eV per atom and volumes by 1.6% on average. Its competing phases and elements may have used any of our builds. Put on one zero, their energies agreed within 0.13 meV per atom in nine of ten, but about one magnetic run in fifty ended in another state."}, "notes": ["A learned potential took the relaxation's first steps, and DFT finished it. No distortion of lower symmetry was looked for, except any that an order of spins or orbitals brings, so the crystal may be unstable against one.", "The hull is built from a list of measured and predicted phases of these elements, in the same method. Most of those were relaxed by a learned potential and then loosely by DFT, which in a few left the potential's cell as it was.", "In our tests the cohesive energies of 22 transition metals missed by 0.4 eV per atom on average, and a compound carries its elements' errors in proportion.", "The states at the Fermi level are averaged over about 0.1 eV.", "A label such as Rh1 counts that element's sites, in the structure's order.", "Our list of phases has no other structure of this formula, so none was compared.", "The calculation leaves out spin–orbit coupling, which is strong on Rh, and can change or remove the moments, and with them the order and any gap."], "caution": "Some of these results are doubtful; see the notes after them.", "values": {"formation_energy_eV_per_atom": -1.168, "energy_above_hull_meV_per_atom": 71, "cohesive_energy_eV_per_atom": 5.43, "band_gap_eV": 0.0, "states_at_fermi_level_per_eV_per_atom": 0.54, "unenhanced_sommerfeld_coefficient_mJ_per_K2_per_mol_of_atoms": 1.26, "density_g_per_cm3": 8.19, "volume_Å3_per_atom": 17.37, "magnetic_order": "antiferromagnetic", "kind_of_order_is_decided_in_this_method": false, "net_moment_μB_per_formula_unit": 0.0, "dimensions_of_bonding": 3, "is_polar": false, "nearest_neighbours_Å": {"Rh–P": 2.4, "Rh–As": 2.41, "La–As": 3.18}, "neighbours": {"La": "2 As at 3.18 Å, 6 P (2 at 3.18 and 4 at 3.22 Å) and 9 Rh (4 at 3.24, 4 at 3.25 and 1 at 3.51 Å) [1 more P at 3.74 Å]", "Rh1 and Rh2": "4 P at 2.48 Å, 4 Rh at 3.00 Å and 4 La at 3.25 Å [RhP₄ tetrahedron, angles 105 to 118°]", "Rh3": "3 P (1 at 2.40 and 2 at 2.41 Å), 2 As at 2.41 Å and 5 La (4 at 3.24 and 1 at 3.51 Å) [distorted RhP₃As₂ square pyramid]", "As": "4 Rh at 2.41 Å and 4 La at 3.18 Å", "P1": "4 Rh at 2.41 Å and 4 La at 3.18 Å", "P2": "5 Rh (1 at 2.40 and 4 at 2.48 Å) and 4 La at 3.22 Å"}, "lowest_mixture_of_other_formulas": [{"formula": "Rh2P", "space_group": "Fm-3m", "share_of_atoms": 0.6, "formation_energy_eV_per_atom": -0.844, "structure_is_from": "the Materials Project"}, {"formula": "LaAs", "space_group": "Fm-3m", "share_of_atoms": 0.2, "formation_energy_eV_per_atom": -1.838, "structure_is_from": "the Materials Project"}, {"formula": "LaP", "space_group": "Fm-3m", "share_of_atoms": 0.2, "formation_energy_eV_per_atom": -1.823, "structure_is_from": "the Materials Project"}], "energy_above_that_mixture_meV_per_atom": 71}, "structure": {"cell": {"a": 4.245, "c": 9.644}, "sites": [["La", "2g", 0, 0.5, 0.2548], ["Rh", "1a", 0, 0, 0], ["Rh", "1b", 0.5, 0.5, 0], ["Rh", "2g", 0, 0.5, 0.6184], ["As", "1c", 0.5, 0.5, 0.5], ["P", "1d", 0, 0, 0.5], ["P", "2g", 0, 0.5, 0.8675]], "relaxed_in": "r²SCAN", "before_relaxation": {"source": "a calculated one from the Alexandria database", "space_group": "P-4m2", "cell": {"a": 4.232, "c": 9.793}, "sites": [["La", "2g", 0, 0.5, 0.2526], ["Rh", "1a", 0, 0, 0], ["Rh", "1b", 0.5, 0.5, 0], ["Rh", "2g", 0, 0.5, 0.6226], ["As", "1c", 0.5, 0.5, 0.5], ["P", "1d", 0, 0, 0.5], ["P", "2g", 0, 0.5, 0.8652]]}}, "notes_on_the_results": {"notes": ["Through its 2 As and 6 P, La shares faces with 4 La and 5 Rh, edges with 4 La and 4 Rh, and corners with 4 La and 12 Rh. Through their 4 P, Rh1 and Rh2 each share edges with 4 La and 4 Rh, and corners with 8 La and 8 Rh (Rh–P–Rh 118 to 121°). Through its 2 As and 3 P, Rh3 shares faces with 5 La, edges with 4 Rh, and corners with 4 La and 8 Rh (Rh–As/P–Rh 121 to 123°).", "The formation energy is relative to double hcp La, fcc Rh, black As (not its usual form) and black P (measured enthalpies usually start from red P or else from white P, which lies higher).", "The magnetic order is undecided, since the lowest states are too close to rank with confidence. DFT often gives a metal weak moments that the real one lacks, so this one's may not be real."]}, "run_times": {"relaxation_and_ground_state": ["The learned potential PET-MAD, first guess at the structure, which DFT may not use (10 atoms): 12 s on 4 vCPUs (AMD EPYC).", "r²SCAN single point, 8 runs: from 11 s (10 atoms, 196 k-points, light settings) to 49 s (20 atoms, 98 k-points, spin-polarised, light settings) on 4 vCPUs (AMD EPYC), summing to 3.1 min.", "r²SCAN single point, 5 runs (spin-polarised): from 19 s (10 atoms, 512 k-points) to 50 s (40 atoms, 50 k-points, light settings) on 16 vCPUs (AMD EPYC), summing to 2.5 min.", "r²SCAN relaxation, 7 runs (spin-polarised): from 19 s (10 atoms, 256 k-points, 5 steps) to 92 s (20 atoms, 256 k-points, 3 steps) on 16 vCPUs (AMD EPYC), summing to 8.2 min.", "r²SCAN relaxation (10 atoms, 216 k-points, 5 steps): 26 s on 4 vCPUs (AMD EPYC).", "r²SCAN single point, 2 runs (spin-polarised, light settings): 88 s (10 atoms, 196 k-points) and 4.0 min (20 atoms, 98 k-points) on 4 vCPUs (AMD EPYC).", "r²SCAN single point, 2 runs (20 atoms, spin-polarised, light settings): 63 s (108 k-points) and 76 s (128 k-points) on 16 vCPUs (AMD EPYC).", "r²SCAN single point with band energies (20 atoms, 256 k-points, bands at 100 k-points, spin-polarised): 75 s on 16 vCPUs (AMD EPYC).", "Together these used 4.4 vCPU-hours."]}}